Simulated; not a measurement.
{"formula": "P4O10", "space_group": "R3c", "property": "relaxed structure and ground state", "method": {"name": "r²SCAN+D4", "program": "dft", "in_general": "The crystal is relaxed with density functional theory in a plane-wave PAW code, using r²SCAN+D4, with spin. That is r²SCAN, a meta-GGA functional, with the D4 correction for dispersion forces. DFT starts from a learned potential's guess (PET-MAD or PET-OMat) where that lies near the starting structure, and from the starting structure too where the guess goes far. A few collinear magnetic orders are tried wherever a moment survives, and the relaxation keeps the starting symmetry unless such an order lowers it. All this is at 0 K, for perfectly ordered crystals, without zero-point energy, spin–orbit coupling or a Hubbard U. D4 adds an attraction between pairs of atoms, whose strength goes by their elements, their numbers of neighbours and their estimated charges, and a term for triples. For many elements the pairs' strength can change abruptly with the number of neighbours, which put steps of up to 40 meV per atom in the energies of their measured crystals as we scaled the cells. Such steps turned up with Be, Na, Mg, K, Ca, Cr, Mn, Fe, Co, Ni, Rb, Sr, Tc, Ru, Pd, In, Sn, Cs, Ba, Eu, Re, Os, Tl and Pb, though seldom with some of them. Smaller ones, of up to about 7 meV per atom, also turned up with some of the other elements, most often Mo and W."}, "notes": ["Its formula, as written here, counts as 2 formula units."], "structure": {"cell": {"a": 9.991, "c": 13.42}, "sites": [["P", "6a", 0, 0, 0], ["P", "18b", 0.0068, 0.1653, 0.171], ["O", "6a", 0, 0, 0.3929], ["O", "18b", 0.0083, 0.148, 0.0524], ["O", "18b", 0.0124, 0.3038, 0.2068], ["O", "18b", 0.1471, 0.0062, 0.7038]], "relaxed_in": "r²SCAN+D4", "starting_structure": "a measured one from the Crystallography Open Database", "before_relaxation": {"space_group": "R3c", "cell": {"a": 10.229, "c": 13.526}, "sites": [["P", "6a", 0, 0, 0], ["P", "18b", 0.0152, 0.1641, 0.1688], ["O", "6a", 0, 0, 0.3883], ["O", "18b", 0.0169, 0.1468, 0.0515], ["O", "18b", 0.0275, 0.2974, 0.207], ["O", "18b", 0.1417, 0.0169, 0.7004]]}}, "values": {"volume_Å3_per_atom": 13.81, "density_g_per_cm3": 2.44, "formation_energy_eV_per_atom": -2.094, "band_gap_eV": 6.54, "least_direct_gap_eV": 6.57, "magnetic_order": "none"}, "measured": ["Measured at an unlisted temperature: a = 10.229 Å and c = 13.526 Å (Cruickshank, Acta Crystallographica 17, 677, 1964; COD 2310555). The relaxed volume is 5.3% smaller. In the measured cell, the relaxed fractional coordinates put every atom within 0.20 Å of its measured place."], "notes_on_the_results": {"notes": ["Relaxed P₄O₁₀ (its formula unit is taken as P₂O₅): space group R3c, 28 atoms in the primitive cell, 13.81 Å³ per atom, 2.44 g/cm³", "Neighbours: P1 has 4 O (1 at 1.44 and 3 at 1.60 Å). P2 has 4 O (1 at 1.44 and 3 at 1.60 Å). O1 has 1 P at 1.44 Å. O2 has 2 P at 1.60 Å (122° apart). O3 has 1 P at 1.44 Å. O4 has 2 P at 1.60 Å (123° apart).", "The strongest bonds, judged by their lengths, form separate P₄O₁₀ groups, and the shortest contact between those is O–O at 2.91 Å.", "DFT ends in this structure both from the starting structure and from a learned potential's guess.", "Formation energy: −2.094 eV per atom, from black P (space group Cmce; measured enthalpies usually start from red P or else from white P, which lies higher) and O₂ molecules.", "Magnetism: no moments survive from a start with parallel spins.", "Band gap (r²SCAN+D4): 6.54 eV, indirect, from a point near k = (0.13, 0.47, 0.24) to Γ. The least direct gap is 6.57 eV, at Γ. Here k is in the reciprocal axes of the conventional cell."]}, "run_times": {"this_calculation": ["r²SCAN+D4 single point, 2 runs (28 atoms, 3×3×3 k-mesh, spin-polarised): 15 to 16 s each on 4 vCPUs (AMD EPYC).", "r²SCAN+D4 relaxation, 4 runs (28 atoms): from 7 s (3×3×3 k-mesh, 7 steps) to 10 s (108 k-points, 2 steps) on 16 vCPUs (AMD EPYC), summing to 34 s.", "r²SCAN+D4 single point with band energies, 2 runs (28 atoms, 32 k-points): 8 s (bands at 43 k-points) and 8 s (bands at 18 k-points) on 16 vCPUs (AMD EPYC).", "Together these used 15 vCPU-minutes."]}}